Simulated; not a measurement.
{"reaction": "[Ce(C₂H₄O₂)(OH)(H₂O)₇]³⁺ ⇌ [Ce(C₂H₃O₂)(OH)(H₂O)₅]²⁺ + 2 H₂O + H⁺", "what": "Loss of a proton from Ce(IV) with 1 × acetate, at a net charge of +3", "ligand": {"name": "acetate", "as_a_neutral_molecule": "C₂H₄O₂", "SMILES_without_its_movable_protons,_and_with_its_donors_numbered": "[O-:1]C(C)=[O:2]"}, "about": "An equilibrium in water at 25 °C and infinite dilution, of the sort that decides what wet etches, cleans and polishes dissolve and keep in solution. A complex here has one central atom, and is given in its lowest form found, with whatever number of bound waters that has. Ions and ligands are crossed to fill series, so many of these species would really precipitate, polymerise or react further, or form too slowly to be seen, and none of that is considered.", "series": ["Loss of a proton from M(IV) with 1 × acetate, at a net charge of +3", "Loss of a proton from Ce(IV) with 1 × L, at a net charge of +3", "Loss of a proton from Ce(IV) with n × acetate, at a net charge of +4 − n", "Loss of a proton from Ce(IV) with 1 × acetate, at a net charge of q"], "method": {"solvent": "There are two models of the water, both inside a continuum. The fuller one gives each solute 12 explicit outer waters, beyond any that are bound to its centre. The other has no outer waters. The continuum has no hydrogen bonds, and hydrates small or highly charged ions too weakly, so without outer waters a reaction that neutralises charge is often too favourable by many powers of ten.", "structures": "The learned potential OrbMol-v2, with a cheap continuum and corrections from DFT, searched the number of bound waters, the donors, the protons' places, the shape and the conformation. The lowest forms were then relaxed in B3LYP-D4 by PySCF, in C-PCM water with SMD's radii, with def2-SVP on H to F, def2-TZVP on heavier atoms (less the main groups' f functions), and diffuse functions on N, chalcogens and halogens. They were ranked by their free energy in ωB97M-V, the main method, less 8 kJ/mol for each bound water, which is our estimate of its gain from outer waters. The lowest was given outer waters, as were any close second and any likely form with one or two more bound waters, which may last only among outer ones. The lowest of those was then taken, by that method and the potential's vibrations, or by DFT's own where those were in doubt. It's used in every method. The model with no outer waters uses the form from which that cluster was begun, which needn't be its own lowest. Except under its clusters, a species is described below as it is with no outer waters.", "outer_waters": "The learned potential searched about 250 arrangements of the outer waters on that form, and B3LYP-D4 relaxed the whole of the likeliest cluster in which the solute keeps its protons and ligands. Its vibrations are from one-sided differences of DFT's forces, less the potential's estimate of their anharmonic error. A solute X has the chemical potential of X(H₂O)₁₂, less that of (H₂O)₁₂ at a twelfth of the liquid's concentration. One minimum so stands for the liquid's many arrangements. Bound waters may come off as it relaxes, which leaves more than 12 outer ones, and those further ones are subtracted at water's own chemical potential. The solute's conformation isn't searched again among the waters, so it may keep an inner hydrogen bond that they would really open. A free ligand, or an ion with only water's ligands, usually has the mean of two or three independent searches. Any CCSD(T) value with outer waters is ωB97M-V's, plus what CCSD(T) changes in the reaction without them, in which each proton is for this counted as H₃O⁺ less H₂O. There is none if a species has another form among the waters.", "free_energies": "All methods share the terms for nuclear motion: a rigid rotor with B3LYP-D4's unscaled harmonic vibrations, from differences of its forces, with Grimme's free-rotor entropy for modes under about 100 cm⁻¹. Small imaginary wavenumbers, which waters' nearly free turns often give, count as real. The terms include the spin's multiplicity and the symmetry number, which for a complex and its clusters is that of its donors on the nearest ideal polyhedron, halved if it's chiral and its ligand isn't. A linear complex has the whole molecule's, if that is larger. Other forms, conformers and orbital degeneracy aren't counted. Solutes are at 1 mol/L, and water is the pure liquid.", "stand_ins": "So it searched again, with a closed-shell element standing in for the centre, for the forms and outer waters of [Ce(C₂H₄O₂)(OH)(H₂O)₇]³⁺, and for the forms and outer waters of [Ce(C₂H₃O₂)(OH)(H₂O)₆]²⁺. DFT relaxed both results with the real element, and the second was taken if it was clearly lower or a new form.", "energies": "Final energies are single points by PySCF, in the def2-TZVPD basis with density fitting, in SMD's continuum of water at 25 °C, with SMD18's radii for Br and I and at least 2 Å for each metal. Elements past Kr have def2's scalar-relativistic core potentials, and there is no other relativity, no spin–orbit coupling and no counterpoise correction. The second continuum is C-PCM, with 1.2 times the van der Waals radii (1.32 Å for H, and at least 2.4 Å for metals) and no surface tensions. The values in a vacuum are on the same structures. There most ions with two or more negative charges don't bind their last electrons, which only the basis holds in. Ce has def2-TZVP, with no diffuse functions.", "water": "With outer waters, a water molecule's chemical potential is the step from (H₂O)₁₂ to (H₂O)₁₃, by the means of about 16 searches of each. Without them, it's that of one molecule in the continuum, at 55.34 mol/L.", "protons": "With outer waters, the proton's chemical potential is calculated, as the step from (H₂O)₁₂ to H⁺(H₂O)₁₂. Without them it isn't calculated: its hydration free energy is −1112.5 kJ/mol, which Tissandier and colleagues derived from measurements (as given by Kelly, Cramer and Truhlar, J. Phys. Chem. B 111, 408).", "properties": "Charges, spins and Wiberg's bond orders are of ωB97M-V's orbitals in SMD, in intrinsic atomic orbitals that are built on the free atoms' Hartree–Fock orbitals. The frontier levels are that calculation's too, where the lowest empty one is often a diffuse state, and the dipole is about the centre of mass.", "tests": "Of 464 species that were searched again with twice the starts, 13 came out over 14 kJ/mol lower with outer waters, which is 2.5 powers of ten in a constant, and 13 as much higher. The largest fall was 25 kJ/mol. Of 925 searches of outer waters on ions that had several, 1 ended over 25 kJ/mol above their middle one, or the lower of two. Such a stray is left out, but wouldn't be noticed in a complex with a ligand, which nearly always has only one. In 189 reactions with no outer waters, ωB97M-V/def2-QZVPPD was 2.9 kJ/mol from the main method on average (4.2% of their free energies' mean size). In 189 reactions with no outer waters, ωB97M-V by Psi4 was 0.9 kJ/mol from the main method on average (1.3% of their free energies' mean size).", "runs": "The runs below include those on rival forms, whose warnings needn't apply to the forms that are used."}, "results": [{"model": "with 12 outer waters", "equation": "[Ce(C₂H₄O₂)(OH)(H₂O)₇]³⁺ ⇌ [Ce(C₂H₃O₂)(OH)(H₂O)₅]²⁺ + 2 H₂O + H⁺", "known_error": "Against 183 pKa values of complexes and oxoacids that were measured, or follow from measured constants, ωB97M-V's values with 12 outer waters were 1.6 powers of ten off on average (26% of their mean size), with a mean error of −0.3. The other methods' average misses were: PBE0-D3(BJ) 2.2, r²SCAN-D4 2.6, CCSD(T) 2.1 (on 81). Between like-charged cases that differ only in the ion or the ligand, the 1548 changes were off by 55% of their measured mean size, and 90% of the 1221 of a power of ten or more had the right sign. Within one oxidation state, the 563 changes were off by 80% of their measured mean size, and 85% of the 362 of a power of ten or more had the right sign. The check of ωB97M-V, whose marks were 2 powers of ten, 50% and 85%, was missed. For the 15 with this case's charges, the mean error was −0.6, with a standard deviation of 1.4. Too few have this ion or this ligand to give an error for those.", "scatter": "Independent searches of one solute's outer waters scatter by about 6 kJ/mol, which here is a standard deviation of about 1.4 in the value.", "pKa": {"ωB97M-V": -0.1, "PBE0-D3(BJ)": -3.5, "r²SCAN-D4": -2.5}, "agreement": "The 3 methods agree in sign, and span 3.4. They share the structures and the model of the water, whose errors aren't in that spread."}, {"model": "with no outer waters", "equation": "[Ce(C₂H₄O₂)(OH)(H₂O)₇]³⁺ ⇌ [Ce(C₂H₃O₂)(OH)(H₂O)₆]²⁺ + H₂O + H⁺", "known_error": "Against 184 pKa values of complexes and oxoacids that were measured, or follow from measured constants, ωB97M-V's values with no outer waters were 3.7 powers of ten off on average (61% of their mean size), with a mean error of −1.6. The other methods' average misses were: PBE0-D3(BJ) 3.7, r²SCAN-D4 3.6, LC-ωPBE-D3(BJ) 3.8, CCSD(T) 4.3 (on 98). Between like-charged cases that differ only in the ion or the ligand, the 1583 changes were off by 91% of their measured mean size, and 87% of the 1256 of a power of ten or more had the right sign. Within one oxidation state, the 564 changes were off by 118% of their measured mean size, and 85% of the 363 of a power of ten or more had the right sign. The check of ωB97M-V, whose marks were 2 powers of ten, 50% and 85%, was missed. For the 15 with this case's charges, the mean error was −6.8, with a standard deviation of 3.8. Too few have this ion or this ligand to give an error for those.", "pKa": {"ωB97M-V": -8.7, "PBE0-D3(BJ)": -6.2, "r²SCAN-D4": -7.8, "LC-ωPBE-D3(BJ)": -6.4}, "agreement": "The 4 methods agree in sign, and span 2.5, or 29% of ωB97M-V's value. They share the structures and the model of the water, whose errors aren't in that spread.", "in_another_continuum": {"ωB97M-V in C-PCM": -14.7}}], "free_energy's_parts_kJ_per_mol": {"ωB97M-V energy in a vacuum": 312.3, "ωB97M-V SMD solvation": 841.4, "the protons' cited hydration": -1112.5, "B3LYP-D4 nuclear motion, with spin and symmetry": -91.0, "total with no outer waters": -49.9, "ωB97M-V change to the model with outer waters": 49.1, "total with 12 outer waters": -0.8}, "species": [{"species": "[Ce(C₂H₄O₂)(OH)(H₂O)₇]³⁺", "spin": "singlet", "coordination_number": 9, "shape": "capped square antiprismatic", "bonds_to_the_centre": [{"donor": "carboxyl O of C₂H₄O₂", "B3LYP-D4_lengths_Å": [2.453], "ωB97M-V_bond_orders": [0.42]}, {"donor": "OH", "B3LYP-D4_lengths_Å": [2.055], "ωB97M-V_bond_orders": [1.38]}, {"donor": "H₂O", "B3LYP-D4_lengths_Å": [2.496, 2.534, 2.542, 2.553, 2.553, 2.56, 2.564], "ωB97M-V_bond_orders": [0.39, 0.35, 0.35, 0.35, 0.34, 0.34, 0.32]}], "ωB97M-V_charges_e": {"Ce": 1.45, "C₂H₄O₂": 0.19, "H₂O, on average": 0.21, "OH": -0.14}, "the_ligands'_movable_protons_are_on": {"carboxyl O": 1}, "most_positive_proton": {"on": "O", "ωB97M-V_charge_e": 0.443, "B3LYP-D4_bond_length_Å": 0.972}, "ωB97M-V_levels_eV": {"highest filled": -11.613, "lowest empty": -2.438}, "ωB97M-V_dipole_D": 10.84, "ωB97M-V_SMD_solvation_energy_kJ_per_mol": -1759.5, "B3LYP-D4_zero_point_energy_kJ_per_mol": 642.5, "symmetry_number": 0.5, "searched": {"relaxations by the learned potential": 704, "constitutions ranked by DFT": 90, "forms that DFT began to relax": 22}, "other_forms": [{"form": "[Ce(C₂H₃O₂)(H₂O)₈]³⁺", "spin": "singlet", "shape": "capped square antiprismatic", "donors": {"carboxyl O of C₂H₃O₂": 1, "H₂O": 8}, "free_energy_above_it_with_no_outer_waters_kJ_per_mol": {"ωB97M-V": -0.2, "PBE0-D3(BJ)": -3.1, "r²SCAN-D4": -8.4, "LC-ωPBE-D3(BJ)": 4.9}}, {"form": "[Ce(C₂H₄O₂)(OH)(H₂O)₆]³⁺", "spin": "singlet", "shape": "square antiprismatic", "donors": {"carboxyl O of C₂H₄O₂": 1, "H₂O": 6, "OH": 1}, "the_ligands'_movable_protons_are_on": {"carboxyl O": 1}, "free_energy_above_it_with_no_outer_waters_kJ_per_mol": {"ωB97M-V": 6.0, "PBE0-D3(BJ)": 2.1, "r²SCAN-D4": 10.1, "LC-ωPBE-D3(BJ)": 0.0}}], "B3LYP-D4_harmonic_wavenumbers_cm⁻¹": "32 41 46 62 68 74 79 90 98 100 111 121 130 131 146 152 158 163 166 170 180 189 202 208 212 225 228 232 234 237 248 249 259 275 321 335 359 365 382 391 399 446 452 482 484 488 502 505 521 527 546 603 621 643 920 934 1022 1047 1324 1368 1397 1423 1478 1547 1555 1556 1557 1566 1567 1570 1665 3050 3135 3184 3193 3727 3738 3740 3740 3743 3745 3746 3754 3807 3820 3821 3823 3825 3827 3828", "B3LYP-D4_atoms_Å": "Ce 0.000 0.000 0.000; O 2.070 -1.066 -0.773; C 3.214 -0.753 -1.133; C 4.204 -1.761 -1.614; O 3.646 0.483 -1.097; H 4.746 -1.374 -2.488; H 3.703 -2.708 -1.848; H 4.940 -1.926 -0.810; O -1.236 2.197 -0.409; O -2.440 -0.478 -0.224; O -0.882 -1.631 1.765; O -0.002 0.351 -2.025; O 1.662 1.952 -0.021; O -0.599 1.186 2.180; O 1.776 -0.243 1.802; O -0.341 -2.359 -0.860; H 2.953 1.099 -0.722; H -1.598 2.268 -1.307; H -1.973 2.397 0.190; H -2.987 0.234 -0.594; H -2.870 -0.749 0.604; H -0.741 -2.542 1.457; H -0.453 -1.575 2.634; H 0.487 -0.143 -2.705; H 1.904 2.289 0.859; H 1.351 2.720 -0.531; H -1.501 1.010 2.496; H -0.515 2.154 2.154; H 2.246 -1.092 1.812; H 1.422 -0.120 2.698; H 0.400 -2.633 -1.426; H -1.143 -2.468 -1.396", "forms_compared_with_outer_waters": {"about": "Each is from its own search, and as DFT left it. Their free energies are by ωB97M-V and the learned potential's vibrations, and are unsure by about 10 kJ/mol. ", "forms": [{"form": "[Ce(C₂H₄O₂)(OH)(H₂O)₇]³⁺", "spin": "singlet", "shape": "capped square antiprismatic", "donors": {"carboxyl O of C₂H₄O₂": 1, "H₂O": 7, "OH": 1}, "the_ligands'_movable_protons_are_on": {"carboxyl O": 1}, "free_energy_kJ_per_mol": 0}, {"form": "[Ce(C₂H₃O₂)(H₂O)₈]³⁺", "spin": "singlet", "shape": "capped square antiprismatic", "donors": {"carboxyl O of C₂H₃O₂": 1, "H₂O": 8}, "free_energy_kJ_per_mol": 21}]}, "its_clusters_with_outer_waters": [{"hydrogen_bonds_given_to_the_outer_waters": 13, "hydrogen_bonds_taken_from_them": 4, "ωB97M-V_charge_on_them_e": 0.73, "B3LYP-D4_bonds_to_the_centre_Å": {"carboxyl O of C₂H₄O₂": [2.606], "OH": [2.06], "H₂O": [2.423, 2.488, 2.493, 2.523, 2.567, 2.576, 2.684]}, "ωB97M-V_chemical_potential_less_that_with_no_outer_waters_kJ_per_mol": -42.5}], "the_first_cluster's_B3LYP-D4_atoms_Å": "Ce 0.000 0.000 0.000; O 2.253 -0.971 -0.878; C 3.362 -0.529 -1.196; C 4.435 -1.394 -1.776; O 3.673 0.740 -1.071; H 5.416 -1.119 -1.365; H 4.464 -1.217 -2.864; H 4.215 -2.452 -1.590; O -1.622 1.920 -0.563; O -2.221 -0.919 -0.307; O -0.874 -1.425 2.100; O -0.020 0.020 -2.060; O 1.476 1.974 -0.373; O -0.500 1.461 2.051; O 1.822 -0.177 1.685; O 0.123 -2.492 -0.375; H 2.875 1.262 -0.733; H -2.102 1.801 -1.420; H -2.319 1.927 0.135; H -2.684 -0.949 -1.182; H -2.888 -0.899 0.414; H -0.628 -2.344 1.908; H -0.415 -1.180 2.935; H 0.394 -0.689 -2.635; H 1.468 2.593 0.399; H 1.301 2.564 -1.173; H -1.465 1.673 2.071; H -0.031 2.329 1.986; H 2.578 -0.815 1.618; H 1.548 -0.170 2.626; H 1.035 -2.631 -0.683; H -0.455 -2.764 -1.132; O -1.333 -3.094 -2.616; H -2.041 -2.426 -2.760; H -1.738 -3.959 -2.778; O -2.865 1.633 -3.000; H -2.073 1.849 -3.551; H -3.559 2.260 -3.254; O 0.868 3.749 1.566; H 0.292 4.281 0.964; H 1.342 4.366 2.142; O -3.559 -0.836 2.074; H -4.222 -1.441 2.439; H -2.676 -1.177 2.346; O 3.926 -1.893 1.709; H 3.913 -2.542 0.988; H 4.760 -1.413 1.586; O -3.168 1.821 1.695; H -3.749 2.465 2.127; H -3.506 0.923 1.923; O 1.054 3.667 -2.350; H 0.552 3.167 -3.035; H 0.381 4.190 -1.866; O -0.362 1.936 -3.963; H -0.168 1.206 -3.323; H -0.046 1.629 -4.826; O 0.451 -0.095 4.076; H 0.508 0.045 5.033; H 0.019 0.693 3.683; O 0.900 -1.898 -3.681; H 1.703 -2.293 -3.307; H 0.169 -2.504 -3.418; O -0.779 4.561 -0.444; H -1.175 3.657 -0.492; H -1.523 5.181 -0.437; O -3.236 -1.049 -2.790; H -3.169 -0.082 -2.998; H -4.171 -1.282 -2.891"}, {"species": "[Ce(C₂H₃O₂)(OH)(H₂O)₆]²⁺", "spin": "singlet", "coordination_number": 9, "shape": "tricapped trigonal prismatic", "bonds_to_the_centre": [{"donor": "carboxyl O of C₂H₃O₂", "B3LYP-D4_lengths_Å": [2.433, 2.463], "ωB97M-V_bond_orders": [0.47, 0.44]}, {"donor": "OH", "B3LYP-D4_lengths_Å": [2.071], "ωB97M-V_bond_orders": [1.32]}, {"donor": "H₂O", "B3LYP-D4_lengths_Å": [2.52, 2.529, 2.532, 2.536, 2.566, 2.577], "ωB97M-V_bond_orders": [0.36, 0.35, 0.35, 0.35, 0.33, 0.32]}], "ωB97M-V_charges_e": {"Ce": 1.4, "C₂H₃O₂": -0.42, "H₂O, on average": 0.2, "OH": -0.18}, "most_positive_proton": {"on": "O", "ωB97M-V_charge_e": 0.434, "B3LYP-D4_bond_length_Å": 0.972}, "ωB97M-V_levels_eV": {"highest filled": -11.093, "lowest empty": -2.026}, "ωB97M-V_dipole_D": 9.72, "ωB97M-V_SMD_solvation_energy_kJ_per_mol": -887.3, "B3LYP-D4_zero_point_energy_kJ_per_mol": 539.4, "symmetry_number": 0.5, "searched": {"relaxations by the learned potential": 352, "constitutions ranked by DFT": 53, "forms that DFT began to relax": 18}, "other_forms": [{"form": "[Ce(C₂H₃O₂)(OH)(H₂O)₅]²⁺", "spin": "singlet", "shape": "dodecahedral", "donors": {"carboxyl O of C₂H₃O₂": 2, "H₂O": 5, "OH": 1}, "free_energy_above_it_with_no_outer_waters_kJ_per_mol": {"ωB97M-V": -2.8, "PBE0-D3(BJ)": -10.2, "r²SCAN-D4": -1.7, "LC-ωPBE-D3(BJ)": -12.1}}], "B3LYP-D4_harmonic_wavenumbers_cm⁻¹": "46i 56 62 63 67 72 78 91 100 102 107 120 126 130 134 139 148 153 156 165 168 176 179 202 214 221 229 236 255 259 278 315 335 339 345 352 360 368 467 471 472 480 484 488 493 508 609 689 959 1011 1047 1348 1387 1418 1494 1506 1545 1556 1563 1567 1568 1569 3044 3132 3172 3737 3742 3746 3749 3749 3750 3764 3819 3823 3826 3828 3830 3830", "B3LYP-D4_atoms_Å": "Ce 0.000 0.000 0.000; O -1.223 0.403 2.100; C -1.807 -0.726 2.079; C -2.804 -1.103 3.129; O -1.540 -1.517 1.116; H -3.801 -0.797 2.770; H -2.597 -0.574 4.069; H -2.813 -2.190 3.283; O 0.555 2.278 0.957; O 2.403 0.300 -0.698; O 1.464 -0.477 2.053; O -0.712 -0.935 -1.705; O 0.338 1.790 -1.822; O 1.138 -2.266 -0.011; O -2.228 1.137 -0.373; H -1.470 -1.538 -1.786; H 2.884 -0.532 -0.836; H 1.299 -2.651 0.866; H 1.315 0.154 2.776; H 0.121 2.694 -1.544; H 0.415 2.340 1.916; H -2.391 1.911 0.191; H 2.455 0.786 -1.538; H 1.470 2.567 0.806; H 0.647 -2.940 -0.509; H -0.212 1.620 -2.604; H -2.368 1.442 -1.284; H 2.417 -0.441 1.869", "its_clusters_with_outer_waters": [{"its_form_in_this_cluster": {"form": "[Ce(C₂H₃O₂)(OH)(H₂O)₅]²⁺", "spin": "singlet", "shape": "dodecahedral", "donors": {"carboxyl O of C₂H₃O₂": 2, "H₂O": 5, "OH": 1}}, "hydrogen_bonds_given_to_the_outer_waters": 10, "hydrogen_bonds_taken_from_them": 1, "ωB97M-V_charge_on_them_e": 0.63, "B3LYP-D4_bonds_to_the_centre_Å": {"carboxyl O of C₂H₃O₂": [2.431, 2.505], "OH": [2.055], "H₂O": [2.42, 2.472, 2.49, 2.514, 2.524]}, "ωB97M-V_chemical_potential_less_that_with_no_outer_waters_kJ_per_mol": -9.5}], "the_first_cluster's_B3LYP-D4_atoms_Å": "Ce 0.000 0.000 0.000; O -0.716 0.900 2.142; C -0.848 -0.227 2.726; C -1.414 -0.303 4.112; O -0.521 -1.275 2.092; H -2.511 -0.383 4.025; H -1.180 0.608 4.678; H -1.044 -1.195 4.634; O 0.766 2.358 0.226; O 3.660 -2.228 -1.240; O 2.063 -0.361 1.313; O -2.007 -0.209 -0.389; O 1.983 -0.200 -1.532; O 0.080 -2.339 -0.613; O -0.442 1.202 -2.175; H -2.363 -0.595 -1.238; H 4.293 -1.911 -0.555; H 0.815 -2.905 -0.262; H 2.052 -0.150 2.287; H 2.589 -0.988 -1.382; H 1.398 2.543 0.970; H -1.336 1.574 -2.200; H 3.140 -2.923 -0.780; H 1.155 2.739 -0.581; H -0.015 -2.505 -1.586; H 2.593 0.580 -1.557; H 0.171 1.950 -2.371; H 2.829 0.120 0.962; O 2.067 0.500 3.848; H 2.862 0.265 4.351; H 2.244 1.401 3.491; O 5.233 -1.256 0.839; H 6.195 -1.377 0.849; H 5.082 -0.281 0.868; O 2.538 2.700 2.247; H 2.769 3.605 2.504; H 3.340 2.329 1.801; O 4.569 1.464 0.860; H 5.403 1.925 1.041; H 4.327 1.708 -0.069; O 3.697 1.924 -1.663; H 3.012 2.562 -1.973; H 4.333 1.844 -2.390; O 1.455 3.147 -2.621; H 1.209 4.082 -2.686; H 1.586 2.829 -3.559; O 2.095 -3.836 0.390; H 2.607 -3.564 1.197; H 2.036 -4.803 0.414; O 1.683 2.014 -5.039; H 1.600 1.058 -4.804; H 2.549 2.097 -5.466; O -2.833 -1.338 -2.704; H -1.989 -1.750 -3.009; H -3.054 -0.682 -3.382; O 3.670 -2.943 2.419; H 3.170 -2.400 3.048; H 4.238 -2.303 1.931; O 1.427 -0.619 -4.172; H 2.186 -1.102 -4.534; H 1.659 -0.448 -3.223; O -0.395 -2.483 -3.279; H -0.360 -3.312 -3.780; H 0.237 -1.865 -3.722"}], "run_times": ["a search by a learned potential (OrbMol-v2, with a cheap continuum), with single points by B3LYP-D4 in C-PCM water in PySCF, 2 runs (3 to 35 atoms): 18 to 1,427 s each on 8 vCPUs (AMD EPYC).", "relaxation of the likeliest forms by B3LYP-D4 in C-PCM water, in PySCF, 6 runs (31 to 35 atoms): 658 to 3,416 s each on 16 vCPUs (AMD EPYC, Intel Xeon).", "a search by a learned potential (OrbMol-v2, with a cheap continuum), with single points and forces by B3LYP-D4 in C-PCM water in PySCF, 3 runs (31 to 35 atoms): 1,733 to 1,872 s each on 8 vCPUs (AMD EPYC).", "a search by a learned potential (OrbMol-v2, with a cheap continuum and a closed-shell stand-in for the centre), with single points and forces by B3LYP-D4 in C-PCM water in PySCF, 2 runs (31 to 32 atoms): 1,668 to 2,510 s each on 8 vCPUs (AMD EPYC, Intel Xeon).", "relaxation of the likeliest forms by B3LYP-D4 in C-PCM water, in PySCF (3 atoms): 17 s on 4 vCPUs (AMD EPYC).", "vibrations by B3LYP-D4 in C-PCM water, in PySCF (3 atoms): 5 s on 4 vCPUs (AMD EPYC).", "def2-TZVPD single points in PySCF, in four functionals in SMD water, and in ωB97M-V also in C-PCM and a vacuum, 2 runs (3 to 22 atoms): 11 to 1,328 s each on 4 vCPUs (AMD EPYC).", "def2-TZVPD single points in PySCF, in four functionals in SMD water, and in ωB97M-V also in C-PCM and a vacuum, 16 runs (25 to 35 atoms): 753 to 1,746 s each on 8 vCPUs (AMD EPYC, Intel Xeon).", "vibrations by B3LYP-D4 in C-PCM water, in PySCF, 2 runs (32 atoms): 1,683 to 1,787 s each on 32 vCPUs (AMD EPYC).", "vibrations by B3LYP-D4 in C-PCM water, in PySCF, 3 runs (25 to 29 atoms): 1,704 to 2,299 s each on 16 vCPUs (AMD EPYC).", "a search of outer waters by a learned potential (OrbMol-v2, with a cheap continuum), 4 runs (61 to 68 atoms): 1,451 to 1,866 s each on 32 vCPUs (AMD EPYC).", "relaxation with outer waters by B3LYP-D4 in C-PCM water, in PySCF, 8 runs (61 to 68 atoms): 1,521 to 6,259 s each on 32 vCPUs (AMD EPYC, Intel Xeon).", "a search of outer waters by a learned potential (OrbMol-v2, with a cheap continuum), with a closed-shell stand-in for the centre, 4 runs (61 to 68 atoms): 1,240 to 2,302 s each on 32 vCPUs (AMD EPYC, Intel Xeon).", "def2-TZVPD single points in PySCF, in three functionals in SMD water, 4 runs (61 to 68 atoms): 2,126 to 3,561 s each on 32 vCPUs (AMD EPYC, Intel Xeon).", "vibrations with outer waters by B3LYP-D4 in C-PCM water, in PySCF, 8 runs (64 to 68 atoms): 3,525 to 6,725 s each on 32 vCPUs (AMD EPYC, Intel Xeon).", "vibrations with outer waters in PySCF, with no result as it passed its time limit: 10,804 s on 32 vCPUs (AMD EPYC).", "vibrations with outer waters by B3LYP-D4 in C-PCM water, in PySCF (64 atoms): 5,389 s on 60 vCPUs (Intel Xeon)."]}